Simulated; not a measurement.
{"material": "amorphous SiO₂/largely crystalline HfO₂ with an oxide layer of 50% Mg and 50% Po, at 10.9×10¹⁴ cations/cm²", "family": "thinner and thicker dipole layers between amorphous silica and largely crystalline hafnia", "design": {"dopant": "Mg", "codopant": "Po", "share": 50, "cations": 12}, "added_cations_1e14_per_cm2": {"Mg": 5.44, "Po": 5.44}, "method": "Learned potentials made this structure. NEP89 quenched the two films, and PET-MAD relaxed them, and then, with every mass set to 25 u, melted the middle of the stack at 5000 K, held it at 3200 K for 4.5 ps, cooled it to 1400 K in 9 ps and then to 100 K, and relaxed it. r²SCAN at 500 eV (PAW, Γ point, dipole correction) then relaxed it for up to 12 steps, towards 0.12 eV/Å. Atoms tagged 0 stayed where the potentials put them, and those tagged 2 moved as one body. The undoped stacks' and crystalline oxides' values were calculated beforehand in the DFT code, with the same PAW files. A threshold shift is the vacuum step of a blank, which is the same stack with a layer of HfO₂, less this stack's. The blank's layer has as many cations as this one. What HSE06 adds to the blank is taken from a blank with eight. No cell was tested for whether bonds still join the silica to the hafnia.", "check_against_measurements": "At this dose the method failed its check. With La, Al and Y, mean shifts from the blank were 0.37 V off, where predicting no shift gives 0.29, though the three came out in the measured order. From the stack with no layer, which wasn't the check's zero, they were 0.20 V off. The measured values were interpolated or scaled from other doses, and the other elements and quantities are unchecked at this one. Measured with Mg alone, in other stacks: −0.2 V (Ritzenthaler et al., ICICDT 2015) and −0.5 V (Sato et al., VLSI Symposium 2008), both at unknown doses. No measured shift was compared for Po.", "limits": "There is no silicon channel, gate metal or fixed charge, and the layer was put at the interface by hand. The potentials have no explicit long-range electrostatics. PET-MAD's energies favour large dipoles more than r²SCAN's do, so it probably exaggerates differences between layers. The slab's free faces can set its gap. The melt's height is fixed by an assumed volume for each oxide, which the added thickness mostly repeats.", "note": "This is one small glass. Its step scatters from glass to glass by 0.6 to 1.2 V, depending on the layer, so only the mean of many is a prediction. A state's shares are as the DFT code divides it among the atoms, and another division would give other shares.", "zero_of_the_shifts": "The blank only adds HfO₂ to HfO₂, which should shift nothing, yet its vacuum step lies 0.41 ± 0.05 V from that of the stack with no layer, for an unknown cause. So the zero of these shifts is unsure by about that much, and those from the blank were mostly more negative than the measured ones.", "threshold_shift_of_all_cells_V": {"mean": -0.661, "standard_error": 0.072, "cells": 127, "mean_from_the_stack_with_no_layer": -0.252}, "r2SCAN": {"vacuum_step_hafnia_less_silica_eV": -1.879, "slab_gap_eV": 2.819, "highest_filled_state_shares": {"O": 0.95, "Si": 0.04, "Hf": 0.0, "Po": 0.0, "Mg": 0.0}, "lowest_empty_state_shares": {"O": 0.49, "Si": 0.0, "Hf": 0.04, "Po": 0.47, "Mg": 0.0}, "threshold_shift_V": -0.443, "largest_force_left_eV_per_angstrom": 0.074, "dopants": {"Mg": {"effective_coordination_number": 4.56, "oxygen_bond_angstrom": 2.039, "share_of_its_oxygens_on_Si": 0.48, "share_of_its_oxygens_on_Hf": 0.57}, "Po": {"effective_coordination_number": 3.9, "oxygen_bond_angstrom": 2.108, "share_of_its_oxygens_on_Si": 0.21, "share_of_its_oxygens_on_Hf": 0.63}}, "Si_O_Si_bridges": 42, "oxygens_on_one_Si": 13, "O_O_bonds": 0}, "structure_from_the_learned_potentials": {"cell_angstrom": [10.5, 10.5, 30.0], "elements": "O O O O O Si Si O Si Si Si Si O O O O O O Si O O O Si O Si Si O Si Si O O O O O O Si O O O O Si O O O O Si Si Si O O O Si Si Si O O O O O O O Si O O O Si O O Si Si O O Hf Hf O Hf Hf O Hf O O O O O Hf O O O O Hf O O Hf Hf Hf Hf Hf O Hf O O Hf Hf O O O O O O O O Hf O O Hf O Hf O O O O O Hf O O Hf O O O O O Hf O O O O Hf O Hf O O O Hf O O Po O Mg Mg O Po O O O O O Po Po O O Po O O Mg O Mg Mg O O O Mg O O Po", "tags": "111000101010110100111100010011000101110011101011010100111101110001110000212121122211121111122121111122212111222222222221211111122122211121121222111111111111111111111111111111", "positions_angstrom": [[7.704, 0.807, 10.002], [1.425, 7.275, 10.101], [9.396, 4.512, 15.821], [3.056, 2.138, 5.236], [9.836, 2.84, 7.529], [6.588, 8.017, 8.486], [8.547, 4.938, 14.49], [6.633, 6.939, 7.282], [2.658, 8.269, 9.475], [5.746, 5.693, 6.794], [8.837, 4.768, 11.613], [9.728, 3.36, 5.975], [9.67, 9.754, 10.393], [4.059, 3.535, 11.618], [7.892, 8.933, 8.331], [7.88, 6.41, 14.622], [4.562, 0.267, 6.404], [6.863, 2.815, 7.469], [6.757, 6.988, 11.476], [4.268, 0.834, 11.357], [5.781, 6.284, 17.6], [6.535, 7.361, 9.942], [1.737, 2.535, 6.07], [1.404, 1.349, 7.146], [3.181, 6.99, 6.649], [0.822, 5.794, 10.028], [0.522, 5.616, 8.478], [4.098, 9.515, 7.27], [7.136, 2.595, 15.157], [5.823, 7.465, 19.998], [2.936, 9.624, 8.422], [5.341, 8.984, 8.159], [10.031, 4.957, 6.1], [0.861, 0.714, 12.103], [1.696, 6.51, 6.248], [0.615, 0.132, 10.633], [3.781, 7.977, 10.676], [3.1, 5.865, 12.467], [3.284, 7.019, 8.284], [5.412, 4.876, 8.155], [4.919, 2.253, 11.118], [0.565, 1.43, 9.638], [7.39, 5.509, 11.563], [1.871, 3.975, 6.839], [9.465, 4.874, 13.127], [6.883, 3.196, 5.874], [2.707, 4.352, 11.99], [2.345, 2.225, 14.228], [3.531, 8.483, 6.148], [2.003, 3.456, 13.171], [0.426, 2.668, 5.114], [3.774, 7.324, 12.153], [5.512, 3.273, 8.269], [0.095, 1.511, 8.102], [2.778, 5.933, 16.036], [7.63, 8.083, 12.292], [1.746, 4.611, 10.706], [3.22, 1.013, 13.662], [6.562, 4.777, 5.745], [6.336, 2.048, 11.999], [7.432, 3.786, 14.104], [8.59, 10.185, 9.166], [9.449, 0.382, 8.004], [4.343, 6.039, 6.069], [8.344, 2.953, 5.267], [7.851, 1.793, 11.351], [5.546, 2.692, 9.724], [5.396, 7.053, 12.386], [0.892, 5.282, 6.94], [4.426, 1.811, 6.027], [4.299, 2.592, 7.45], [5.72, 2.302, 5.179], [7.607, 1.8, 24.456], [0.641, 3.073, 20.748], [2.354, 0.657, 24.875], [2.066, 7.973, 17.949], [4.107, 1.807, 24.455], [2.732, 9.837, 21.154], [7.561, 8.446, 20.77], [2.351, 5.91, 24.883], [0.604, 3.06, 22.876], [9.354, 8.35, 24.824], [7.443, 9.359, 18.938], [10.461, 9.355, 13.599], [6.702, 0.89, 19.483], [5.859, 0.656, 24.878], [5.778, 4.518, 21.242], [1.678, 8.829, 15.828], [0.999, 1.201, 20.179], [10.123, 10.305, 19.428], [10.492, 8.177, 19.019], [0.602, 5.585, 23.068], [4.102, 7.06, 24.453], [6.754, 8.14, 14.323], [9.355, 9.718, 23.346], [8.178, 10.214, 16.399], [7.555, 4.67, 20.483], [4.95, 7.191, 14.974], [2.989, 0.566, 19.556], [0.515, 3.889, 18.896], [9.352, 5.908, 24.886], [0.604, 1.803, 24.456], [5.856, 9.721, 23.35], [2.516, 1.816, 17.857], [5.854, 5.912, 24.882], [8.623, 5.223, 18.578], [5.991, 9.756, 21.244], [3.882, 8.203, 17.083], [7.607, 0.335, 23.058], [5.854, 3.098, 24.83], [9.355, 3.095, 24.838], [2.354, 9.724, 23.346], [2.351, 8.351, 24.819], [0.603, 8.311, 22.866], [7.605, 7.057, 24.455], [0.603, 0.338, 23.06], [9.354, 4.467, 23.363], [7.614, 3.058, 22.877], [5.85, 8.353, 24.825], [8.03, 9.658, 14.431], [4.105, 8.312, 22.867], [3.639, 0.164, 16.165], [3.754, 8.894, 15.108], [4.49, 9.683, 19.108], [8.404, 1.606, 15.405], [5.708, 8.242, 18.04], [8.649, 1.148, 19.786], [7.609, 8.307, 22.868], [4.103, 5.584, 23.07], [1.838, 9.598, 10.482], [4.108, 0.338, 23.062], [5.854, 4.472, 23.36], [2.356, 3.098, 24.83], [6.675, 8.757, 16.369], [2.332, 3.959, 21.141], [5.74, 1.855, 14.884], [0.602, 7.059, 24.452], [9.263, 9.478, 21.142], [4.158, 8.41, 20.752], [9.353, 0.652, 24.876], [9.402, 4.15, 21.186], [7.606, 5.584, 23.069], [2.351, 4.471, 23.359], [4.106, 3.06, 22.873], [9.865, 0.338, 17.463], [8.681, 3.36, 17.617], [1.701, 9.892, 18.42], [10.174, 0.988, 13.704], [5.184, 0.826, 13.317], [3.72, 4.294, 17.816], [10.305, 6.222, 19.574], [7.188, 3.15, 19.225], [6.69, 0.84, 17.528], [9.458, 8.523, 16.342], [0.932, 6.207, 17.716], [6.891, 3.482, 16.556], [0.095, 7.856, 14.897], [1.809, 4.31, 17.077], [8.571, 3.24, 11.09], [3.231, 3.019, 15.408], [4.805, 5.412, 16.101], [1.026, 1.63, 14.985], [3.055, 8.41, 13.16], [2.734, 10.315, 12.13], [8.651, 0.969, 12.456], [4.228, 3.406, 20.863], [1.342, 0.474, 16.693], [5.299, 9.539, 13.996], [2.887, 7.379, 19.633], [4.681, 1.742, 19.851], [8.867, 9.522, 12.417], [9.857, 5.63, 10.718], [8.377, 6.614, 20.534], [4.425, 1.903, 16.809]]}, "structure_after_r2SCAN": {"cell_angstrom": [10.5, 10.5, 30.0], "elements": "O O O O O Si Si O Si Si Si Si O O O O O O Si O O O Si O Si Si O Si Si O O O O O O Si O O O O Si O O O O Si Si Si O O O Si Si Si O O O O O O O Si O O O Si O O Si Si O O Hf Hf O Hf Hf O Hf O O O O O Hf O O O O Hf O O Hf Hf Hf Hf Hf O Hf O O Hf Hf O O O O O O O O Hf O O Hf O Hf O O O O O Hf O O Hf O O O O O Hf O O O O Hf O Hf O O O Hf O O Po O Mg Mg O Po O O O O O Po Po O O Po O O Mg O Mg Mg O O O Mg O O Po", "tags": "111000101010110100111100010011000101110011101011010100111101110001110000212121122211121111122121111122212111222222222221211111122122211121121222111111111111111111111111111111", "positions_angstrom": [[7.726, 0.788, 10.021], [1.457, 7.254, 10.112], [9.445, 4.442, 15.838], [3.056, 2.138, 5.236], [9.836, 2.84, 7.529], [6.588, 8.017, 8.486], [8.593, 4.869, 14.508], [6.633, 6.939, 7.282], [2.676, 8.255, 9.465], [5.746, 5.693, 6.794], [8.88, 4.737, 11.62], [9.728, 3.36, 5.975], [9.693, 9.745, 10.387], [4.091, 3.487, 11.624], [7.892, 8.933, 8.331], [7.902, 6.325, 14.642], [4.562, 0.267, 6.404], [6.863, 2.815, 7.469], [6.813, 6.962, 11.466], [4.334, 0.788, 11.342], [5.845, 6.2, 17.585], [6.568, 7.356, 9.943], [1.737, 2.535, 6.07], [1.404, 1.349, 7.146], [3.181, 6.99, 6.649], [0.857, 5.773, 10.023], [0.522, 5.616, 8.478], [4.098, 9.515, 7.27], [7.221, 2.506, 15.182], [5.98, 7.424, 20.016], [2.936, 9.624, 8.422], [5.341, 8.984, 8.159], [10.031, 4.957, 6.1], [0.89, 0.704, 12.098], [1.696, 6.51, 6.248], [0.638, 0.123, 10.626], [3.812, 7.973, 10.662], [3.164, 5.841, 12.451], [3.284, 7.019, 8.284], [5.412, 4.876, 8.155], [4.965, 2.22, 11.108], [0.573, 1.424, 9.639], [7.433, 5.478, 11.564], [1.871, 3.975, 6.839], [9.502, 4.828, 13.142], [6.883, 3.196, 5.874], [2.754, 4.334, 11.975], [2.428, 2.215, 14.212], [3.531, 8.483, 6.148], [2.061, 3.461, 13.186], [0.426, 2.668, 5.114], [3.826, 7.301, 12.127], [5.512, 3.273, 8.269], [0.095, 1.511, 8.102], [2.886, 5.887, 16.035], [7.711, 8.03, 12.296], [1.791, 4.59, 10.693], [3.282, 0.993, 13.637], [6.562, 4.777, 5.745], [6.378, 2.033, 12.001], [7.486, 3.705, 14.134], [8.602, 10.173, 9.162], [9.449, 0.382, 8.004], [4.343, 6.039, 6.069], [8.344, 2.953, 5.267], [7.893, 1.768, 11.364], [5.576, 2.684, 9.721], [5.45, 7.043, 12.369], [0.892, 5.282, 6.94], [4.426, 1.811, 6.027], [4.299, 2.592, 7.45], [5.72, 2.302, 5.179], [7.834, 1.787, 24.437], [0.858, 3.025, 20.743], [2.581, 0.644, 24.856], [2.193, 7.887, 17.942], [4.333, 1.794, 24.437], [2.932, 9.82, 21.145], [7.75, 8.401, 20.75], [2.578, 5.897, 24.864], [0.83, 3.047, 22.858], [9.581, 8.337, 24.806], [7.594, 9.256, 18.887], [10.547, 9.3, 13.6], [6.81, 0.782, 19.465], [6.085, 0.644, 24.86], [5.978, 4.49, 21.229], [1.767, 8.737, 15.829], [1.163, 1.144, 20.168], [10.296, 10.246, 19.397], [10.639, 8.102, 18.978], [0.828, 5.573, 23.05], [4.328, 7.047, 24.434], [6.835, 8.078, 14.311], [9.581, 9.705, 23.328], [8.288, 10.105, 16.402], [7.763, 4.581, 20.501], [5.036, 7.124, 14.956], [3.138, 0.511, 19.534], [0.688, 3.789, 18.867], [9.578, 5.895, 24.867], [0.83, 1.79, 24.437], [6.082, 9.708, 23.331], [2.636, 1.755, 17.836], [6.08, 5.9, 24.864], [8.783, 5.116, 18.596], [6.214, 9.759, 21.201], [4.006, 8.163, 17.081], [7.833, 0.322, 23.039], [6.08, 3.086, 24.811], [9.582, 3.082, 24.82], [2.58, 9.711, 23.328], [2.577, 8.338, 24.8], [0.83, 8.299, 22.847], [7.831, 7.044, 24.436], [0.83, 0.326, 23.042], [9.58, 4.454, 23.345], [7.84, 3.045, 22.858], [6.077, 8.34, 24.806], [8.12, 9.598, 14.433], [4.331, 8.299, 22.848], [3.699, 0.115, 16.13], [3.84, 8.823, 15.097], [4.669, 9.639, 19.096], [8.504, 1.539, 15.438], [5.835, 8.152, 18.035], [8.779, 1.055, 19.688], [7.835, 8.294, 22.85], [4.33, 5.572, 23.051], [1.852, 9.58, 10.484], [4.334, 0.325, 23.044], [6.081, 4.46, 23.342], [2.582, 3.085, 24.812], [6.778, 8.663, 16.358], [2.542, 3.922, 21.091], [5.828, 1.764, 14.895], [0.829, 7.046, 24.434], [9.456, 9.428, 21.101], [4.325, 8.366, 20.746], [9.579, 0.639, 24.858], [9.648, 4.136, 21.165], [7.833, 5.571, 23.05], [2.578, 4.458, 23.34], [4.332, 3.047, 22.855], [10.014, 0.255, 17.415], [8.769, 3.252, 17.619], [1.861, 9.819, 18.411], [10.237, 0.997, 13.707], [5.244, 0.775, 13.301], [3.83, 4.208, 17.784], [10.442, 6.156, 19.562], [7.343, 3.068, 19.247], [6.773, 0.749, 17.507], [9.546, 8.394, 16.327], [1.073, 6.112, 17.73], [6.972, 3.374, 16.594], [0.19, 7.805, 14.872], [1.929, 4.223, 17.075], [8.621, 3.21, 11.1], [3.347, 2.971, 15.393], [4.885, 5.375, 16.064], [1.114, 1.624, 14.986], [3.12, 8.373, 13.16], [2.773, 10.299, 12.11], [8.683, 0.945, 12.481], [4.436, 3.374, 20.833], [1.486, 0.399, 16.659], [5.379, 9.492, 14.01], [3.041, 7.342, 19.633], [4.824, 1.703, 19.798], [8.933, 9.494, 12.432], [9.91, 5.607, 10.748], [8.547, 6.554, 20.519], [4.516, 1.824, 16.784]]}, "run_times": ["melt and quench of 2 cells with the learned potential PET-MAD, 64 runs (174 atoms): 2,159 to 5,844 s each on 4 vCPUs (AMD EPYC, Intel Xeon).", "r²SCAN relaxation, 128 runs (174 atoms): 508 to 2,954 s each on 16 vCPUs (AMD EPYC, Intel Xeon).", "HSE06 single point, 4 runs (174 atoms): 959 to 1,443 s each on 16 vCPUs (AMD EPYC)."]}